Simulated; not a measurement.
{"formula": "Mg5Pd6Sn", "space_group": "Cmmm", "property": "Mössbauer parameters", "of": {"nucleus": "119Sn"}, "method": {"name": "r²SCAN", "program": "dft", "known_error": "In our tests its isomer shifts missed 27 measured ones by 0.12 mm/s on average, and its splittings were typically a quarter off, and too large for tin(II)."}, "notes": ["The parameters are for atoms at rest. Velocities are for the γ ray of 23.87 keV. The splitting has the sign of eQVzz, for the excited level's tabulated quadrupole moment Q of −132 mb (Stone, IAEA, INDC(NDS)-0833, 2021).", "The isomer shift is against CaSnO₃ or SnO₂, from the density at the nucleus by a straight line that is fitted to the measured shifts of 27 sites. How well it ranks similar crystals hasn't been tested.", "Spin–orbit coupling is left out, which can move the gradients at and beside Sn. In our tests it moved some heavy elements' by next to nothing, and Bi's in Bi₂Se₃ by over half."], "caution": "Some of these results are doubtful; see the notes after them.", "values": {"sites": {"Sn": {"isomer_shift_mm_per_s": 1.41, "quadrupole_splitting_mm_per_s": -0.03}}}, "structure": {"cell": {"a": 4.547, "b": 13.636, "c": 6.218}, "sites": [["Mg", "2a", 0, 0, 0], ["Mg", "4i", 0, 0.3329, 0], ["Mg", "4j", 0, 0.3314, 0.5], ["Pd", "4l", 0, 0.5, 0.249], ["Pd", "8n", 0, 0.167, 0.2501], ["Sn", "2d", 0, 0, 0.5]], "relaxed_in": "r²SCAN", "starting_structure": "a calculated one from the Alexandria database"}, "ground_state": {"method": "r²SCAN", "program": "dft", "energy_above_hull_meV_per_atom": 3, "magnetic_order": "none"}, "notes_on_the_results": {"notes": ["At Sn, a coarser mesh of k-points changes the quadrupole splitting by 0.01 mm/s.", "So its gradient, in 10²¹ V/m², isn't given as a value: Vzz = +0.41 along c and η = 0.32.", "By Löwdin's projections, Sn's valence shell holds 1.44 s and 3.31 p electrons, of which the p orbital along the axis of Vzz holds 1.08 electrons, and the two across it 1.11 each on average. These counts move charge from anions to cations, so they compare only between sites with like neighbours, and to about 0.03 electron. In our tests an imbalance of under 0.2 electron followed the gradient poorly. In a few test crystals an s electron was worth about +3.6 mm/s of shift, and a p electron −0.4.", "The remaining notes are on the crystal's structure and ground state.", "The crystal's relaxation began in space group P2/m with 12 atoms in the primitive cell, and ended within 0.03 Å of the higher symmetry of space group Cmmm."]}, "run_times": {"this_property": ["r²SCAN single point with electric field gradients, 2 runs (12 atoms): 13 s (480 k-points) and 24 s (980 k-points) on 16 vCPUs (AMD EPYC).", "r²SCAN single point (12 atoms, 480 k-points): 24 s on 16 vCPUs (AMD EPYC).", "Together these used 16 vCPU-minutes."]}}